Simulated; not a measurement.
{"formula": "Gd2W2O9", "space_group": "Cmcm", "property": "Bader charges", "method": {"name": "r²SCAN, with Bader's analysis of the density", "program": "our DFT code", "known_error": "In our tests on over 100 crystals, our DFT code's and VASP's mean charges of an element differed by 0.01 e in the median, and by about 0.3 e at most, in perchlorates, where our DFT code's match a calculation with all the electrons."}, "notes": ["Sites are numbered by element in the order of the structure's list, and are given only where an element's atoms differ by 0.05 e or more.", "A Bader charge is not an oxidation state: in a salt it's usually smaller, and in an alloy it also counts how the atoms share the space.", "Our own script averages the atoms' charges, and gives any maximum of the density on a bond between two like atoms of a non-metal or metalloid to those atoms.", "The values leave out spin–orbit coupling.", "The remaining notes are on the crystal's structure and ground state.", "The gap in r²SCAN is typically 20 to 30% too narrow, by our tests.", "With spin–orbit coupling a gap in r²SCAN is usually too narrow, so it needn't be nearer the real one than the gap without.", "r²SCAN can choose the wrong magnetic order, or give one to a crystal that really has none."], "caution": "The crystal's structure or ground state is in some doubt; see the notes after the results.", "structure": {"cell": {"a": 15.49, "b": 11.803, "c": 7.144}, "sites": [["Gd", "8e", 0.2738, 0, 0], ["Gd", "8g", 0.1426, 0.2308, 0.25], ["W", "4a", 0, 0, 0], ["W", "4c", 0, 0.4529, 0.25], ["W", "8g", 0.1227, 0.7718, 0.25], ["O", "4b", 0, 0.5, 0], ["O", "4c", 0, 0.0581, 0.25], ["O", "4c", 0, 0.302, 0.25], ["O", "4c", 0, 0.7316, 0.25], ["O", "8g", 0.1192, 0.4692, 0.25], ["O", "8g", 0.2124, 0.0795, 0.25], ["O", "8g", 0.2317, 0.8439, 0.25], ["O", "16h", 0.0861, 0.1084, 0.5604], ["O", "16h", 0.1476, 0.3173, 0.5496]], "relaxed_in": "r²SCAN", "starting_structure": "a calculated one from the Materials Project"}, "values": {"mean_charges_e": {"Gd": 2.22, "W": 3.16, "O": -1.2}, "charges_of_unlike_sites_e": {"W1": 3.21, "W2": 3.11, "W3": 3.16, "O1": -1.14, "O2": -1.19, "O3": -1.11, "O4": -1.16, "O5": -1.19, "O6": -1.32, "O7": -1.24, "O8": -1.19, "O9": -1.16}, "mean_basin_volumes_Å3": {"Gd": 14.5, "W": 8.9, "O": 13.0}}, "ground_state": {"method": "r²SCAN", "program": "our DFT code", "energy_above_hull_meV_per_atom": 58, "magnetic_order": "antiferromagnetic", "kind_of_order_is_decided_in_this_method": false}, "notes_on_the_results": {"notes": ["The remaining notes are on the crystal's structure and ground state.", "The crystal's relaxation began in space group C222_1 with 52 atoms in the primitive cell, and ended within 0.03 Å of the higher symmetry of space group Cmcm.", "Another structure of this formula, one from the Materials Project in space group P2_1/c, lies 58 meV per atom below the crystal.", "The magnetic order is undecided, since the lowest states are too close to rank with confidence.", "The ground state's band edges weren't searched for again with spin–orbit coupling, so its gap with that may be too wide."]}, "run_times": {"this_property": ["Our DFT code, r²SCAN single point with Bader charges (52 atoms, 72 k-points, spin-polarised): 7.2 min on 16 vCPUs (Intel Xeon)."]}}